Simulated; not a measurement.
{"formula": "TaCo2Au", "space_group": "P4/mmm", "property": "magnetic ground state among collinear orders", "method": {"name": "r²SCAN", "program": "dft", "known_error": "On metals of V to Ni other than oxides and halides in our tests, it told rightly whether a magnet has a net moment or is an antiferromagnet in 82 of 96, made strong magnets' net moments 14% too large on average, and gave moments to 13 of 22 that have no magnetic order. Its competing phases and elements may have used any of our builds. Put on one zero, their energies agreed within 0.13 meV per atom in nine of ten, but about one magnetic run in fifty ended in another state."}, "notes": ["The moments are spins alone, and a site's is that within a sphere whose radius is about 0.4 of its atom's shortest bond.", "The values with spin–orbit coupling rest on a further run, with no atom moved and the spins started along c. All the others leave it out.", "r²SCAN puts the magnetic metals Cr, Fe and Co too low in energy beside many of their compounds, so one that has been made can seem unstable, most of all where that element is among its competing phases.", "Plain r²SCAN's moments in the antiferromagnetic metals that we tested were about right where the measured ones are large, but 1 to 2 μB too high where those are about 2 μB or less. Plain r²SCAN also gives moments, small or large, to many metals that have no magnetic order."], "caution": "Some of these results are doubtful; see the notes after them.", "values": {"magnetic_order": "antiferromagnetic", "kind_of_order_is_decided_in_this_method": true, "net_moment_μB_per_formula_unit": 0.0, "site_moments_μB": {"Co": [1.39, -1.39]}, "with_spin_orbit": {"sizes_of_spin_moments_μB": {"Co": 1.38}}, "without_it_on_the_same_k_points": {"sizes_of_spin_moments_μB": {"Co": 1.38}}, "list_of_orders": [{"order": "the ground state's order (spins opposed in none of the Co–Co pairs at 2.83 Å and all at 3.44 Å)", "energy_meV_per_magnetic_atom": -93}, {"order": "spins opposed in half of the Co–Co pairs at 2.83 Å and all at 3.44 Å", "energy_meV_per_magnetic_atom": -40}, {"order": "spins opposed in half of the Co–Co pairs at 2.83 Å and none at 3.44 Å (1.0 μB on Co)", "energy_meV_per_magnetic_atom": -34}, {"order": "no moments", "energy_meV_per_magnetic_atom": 0}]}, "structure": {"cell": {"a": 4, "c": 3.438}, "sites": [["Ta", "1a", 0, 0, 0], ["Co", "2e", 0, 0.5, 0.5], ["Au", "1c", 0.5, 0.5, 0]], "relaxed_in": "r²SCAN", "starting_structure": "a calculated one from the Alexandria database"}, "ground_state": {"method": "r²SCAN", "program": "dft", "energy_above_hull_meV_per_atom": 107}, "notes_on_the_results": {"notes": ["By their coarse meshes of k-points, the list's energies can be several meV off.", "Spins are parallel out to 2.83 Å, and opposed in all of the Co–Co pairs at 3.44 Å and in none at 4.00 Å. The spins form alternating (001) layers, 3.4 Å apart.", "This is the lowest state found from 14 collinear starts. The list's distances and energies, per Co, are from rougher runs with fewer k-points, on one structure close to the final one. With the two compared states relaxed and with the full k-points, this state lies 74 meV per Co below the state without moments."]}}